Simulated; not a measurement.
{"material": "amorphous ZrO₂", "defect": "interstitial H", "method": "These results are calculated by density functional theory, in the hybrid HSE06 unless a key names another functional. The film is modelled by 6 periodic cells, with no surface, which were chosen from 12 for a low energy and a wide gap. First the learned potential PET-MAD-S 1.6 quenched them from the melt at about 70 K/ps, with springs to keep hot anions from pairing. r²SCAN then aged each by keeping whichever of over 100 local disturbances lowered it, and r²SCAN+rVV10 relaxed it to zero stress. Plain r²SCAN then relaxed its atoms once more. Each site is a random hollow of a cell. The film only relaxes about the defect, and isn't melted or annealed with it, so an impurity that was there during growth may be bonded otherwise. The search can move the defect by a bond or more, and to another place at each charge. Our plane-wave PAW DFT code relaxed each charge at fixed volume and spin, first in r²SCAN (500 eV) from distorted starts and from the neighbouring charges' structures, and then in HSE06 (450 eV) from the best of those, at Γ. Spin–orbit coupling and zero-point motion are left out. Charged cells have Kumagai and Oba's correction, and vertical levels that of Gake et al., both in our own code, with the film's dielectric constants from perturbation theory in r²SCAN, at Γ in one to three of its cells.", "known_error": "In our tests, mostly on vacancies, H and main-group guests in oxides and nitrides, a site's thermodynamic level in HSE06 moved by 0.05 eV in VASP at the same structures (root mean square), by 0.2 in a cell four times as large, and by 0.2 with 60% more starts, which moved a mean of six sites by 0.1. Most hardly moved, and a few by 1 eV or more. Those starts moved HSE06's vertical levels by 0.4 eV, and formation energies in both HSE06 and r²SCAN by 0.2, apart from two sites in Si₃N₄. Where we compared them, HSE06's gaps of such cells lay from about 1.5 eV under measured ones (SiO₂ and AlN) to about 1 over (Nb₂O₅), so whether a level near an edge is in a real film's gap isn't settled.", "check_against_measurements": "In HSE06, eleven vertical levels in amorphous oxides were 0.9 eV from measured absorption, photoemission and detrapping energies (root mean square), which misses our bar of 0.6, though an absorption also has the attraction that these leave out. The error in a change was 1.2 eV, against 2.1 for predicting none. HSE06's thermodynamic levels in two silicate glasses failed against redox potentials in melts: under 80% of pairs were in order, and changes were worse than predicting none. A melt compensates each charge and these cells don't, and the errors follow the defect's charge, by about 1 eV for each unit.", "definitions": "A level is the Fermi level at which two relaxed charges are equal in energy, whatever barrier lies between them. A vertical level keeps the atoms of its first charge, and has no attraction between electron and hole. Each method's edges are its own highest filled and lowest empty levels of the same cell with nothing added. They can be tail states, and they and the film's own traps can lie on the miscoordinated atoms that a fast quench leaves. U is the level at which a charge gains an electron less that at which it loses one. It is given only at sites where every carrier is on or beside the defect, so its mean needn't be the difference of the mean levels. A carrier counts as spread if under about half of it lies in a sphere of 15 atoms' volume. So small a cell can't hold a shallow, hydrogen-like state. A state with no unpaired electron is spin-restricted. Each method has its own state of each charge, which is the lowest that it found, except that one with a spread carrier has to be 0.7 eV lower to count, and one with a carrier trapped elsewhere 0.5 eV. Charges that weren't tried can be lower, as the film itself can trap further carriers. A bond is any contact within 0.45 Å of the covalent radii's sum that no third atom bridges at over 80°. Formation energies have the Fermi level at the method's own valence edge, and exchange atoms with H₂ molecules. They leave out what the glass itself gained, where undoing the defect shows a gain. An atom's spin or share is that in its Voronoi cell.", "charges_tried": ["+1", "0", "−1"], "site": "10 of 12", "place_angstrom": [6.05, 9.43, 9.35], "the_host_cells_atoms_by_number_of_bonds_in_r2scan": {"O": {"2": 1, "3": 39, "4": 31, "5": 1}, "Zr": {"5": 1, "6": 10, "7": 18, "8": 6, "9": 1}}, "structure_before_relaxing_made_from_the_r2scan_host": {"lattice_angstrom": [[11.041, -0.107, 0.122], [-0.105, 10.782, 0.028], [0.122, 0.026, 10.953]], "positions_angstrom": {"O1": [5.51, 8.08, 8.32], "O2": [8.86, 9.59, 6.84], "O3": [7.61, 2.28, 3.08], "O4": [1.16, 2.98, 8.62], "O5": [11.15, 0.5, 3.02], "O6": [10.38, 8.75, 3.16], "O7": [1.52, 3.02, 2.98], "O8": [6.47, 6.99, 5.69], "O9": [3.62, 4.67, 4.07], "O10": [1.68, 5.75, 6.64], "O11": [10.13, 2.62, 3.97], "O12": [0.01, 10.02, 5.31], "O13": [8.97, 2.96, 6.81], "O14": [3.44, 6.19, 1.74], "O15": [5.95, 10.81, 1.0], "O16": [10.96, 1.45, 0.61], "O17": [1.36, 7.7, 2.43], "O18": [6.65, 10.37, 7.87], "O19": [3.98, 9.47, 10.57], "O20": [6.3, 4.5, 7.44], "O21": [0.98, 7.93, 10.6], "O22": [0.72, 5.46, 1.34], "O23": [4.55, 5.43, 10.55], "O24": [4.47, 9.23, 6.11], "O25": [5.47, 8.26, 1.84], "O26": [9.02, 11.32, 9.09], "O27": [6.74, 1.75, 6.03], "O28": [7.2, 5.17, 1.77], "O29": [3.93, 6.95, 5.13], "O30": [5.68, 6.32, 3.46], "O31": [2.52, 0.99, 10.52], "O32": [7.64, -1.32, 10.39], "O33": [5.76, 2.84, 0.75], "O34": [9.82, 8.29, 8.94], "O35": [1.56, 7.88, 5.03], "O36": [2.75, 9.08, 8.3], "O37": [1.91, 10.08, 1.52], "O38": [4.08, 3.5, 6.29], "O39": [7.22, 4.72, 9.86], "O40": [0.88, 5.55, 4.19], "O41": [8.94, 8.22, 0.98], "O42": [7.56, 8.13, 3.37], "O43": [6.88, 9.59, 5.28], "O44": [6.84, 4.45, 4.73], "O45": [9.06, 0.79, 5.12], "O46": [0.67, 7.89, 7.31], "O47": [8.34, 10.53, 2.71], "O48": [5.5, -0.41, 3.36], "O49": [9.83, 6.15, 10.54], "O50": [5.21, 0.97, 9.47], "O51": [3.99, 3.34, 8.91], "O52": [4.86, 1.91, 4.15], "O53": [9.47, 3.35, 9.7], "O54": [9.57, 6.08, 2.7], "O55": [1.84, 5.56, 9.3], "O56": [7.26, 2.23, 8.6], "O57": [9.19, 7.46, 5.36], "O58": [6.47, 7.07, 10.67], "O59": [8.13, 1.59, 0.54], "O60": [2.18, 0.72, 4.27], "O61": [10.13, 5.5, 7.65], "O62": [3.83, 1.21, 1.72], "O63": [4.37, 0.84, 7.04], "O64": [9.39, 4.86, 4.84], "O65": [3.43, 8.74, 3.34], "O66": [2.5, 3.34, 0.59], "O67": [1.54, 2.87, 5.88], "O68": [10.7, 0.94, 7.19], "O69": [9.55, 3.51, 1.63], "O70": [7.68, 6.7, 8.24], "O71": [0.52, 10.59, 9.18], "O72": [4.08, 5.98, 7.49], "Zr73": [10.72, 9.62, 7.65], "Zr74": [2.8, 7.58, 6.77], "Zr75": [7.3, 9.25, 1.59], "Zr76": [3.0, 2.78, 4.47], "Zr77": [8.45, 4.33, 8.25], "Zr78": [0.15, 6.69, 9.0], "Zr79": [5.44, 2.51, 7.7], "Zr80": [7.26, 0.61, 10.04], "Zr81": [8.38, 7.53, 10.12], "Zr82": [1.66, 1.44, 1.62], "Zr83": [7.89, 3.7, 0.48], "Zr84": [10.78, 4.38, 3.03], "Zr85": [10.85, 1.71, 9.5], "Zr86": [5.32, 11.05, 5.41], "Zr87": [4.04, 9.83, 1.67], "Zr88": [5.87, 1.57, 2.38], "Zr89": [5.1, 5.24, 5.52], "Zr90": [5.41, 8.26, 4.19], "Zr91": [10.85, 6.29, 5.84], "Zr92": [1.23, 9.45, 3.61], "Zr93": [1.96, 9.71, 10.28], "Zr94": [7.88, 6.15, 3.91], "Zr95": [2.4, 4.1, 7.58], "Zr96": [9.0, 9.47, 4.52], "Zr97": [2.4, 5.25, 0.23], "Zr98": [5.48, 6.19, 1.32], "Zr99": [2.59, 6.54, 3.58], "Zr100": [8.26, 3.01, 4.91], "Zr101": [0.26, 1.38, 5.06], "Zr102": [9.49, 1.45, 2.2], "Zr103": [7.15, 8.35, 7.05], "Zr104": [4.1, 2.28, 10.67], "Zr105": [10.69, 7.28, 1.55], "Zr106": [8.44, 0.9, 7.16], "Zr107": [4.62, 9.93, 8.41], "Zr108": [5.67, 6.0, 8.92], "H109": [6.05, 9.43, 9.35]}}, "gap_in_hse06_ev": 4.98, "gap_in_r2scan_ev": 3.82, "levels": [{"charges": "+1/0", "above_valence_edge_in_hse06_ev": 4.23, "below_conduction_edge_in_hse06_ev": 0.75, "above_valence_edge_in_r2scan_ev": 3.4, "notes_on_hse06": ["Here a carrier lies mainly on the film's atoms beyond the defect's first neighbours at charge 0, in a trap that the film has anyway or that the defect made."]}, {"charges": "0/−1", "above_valence_edge_in_hse06_ev": 3.2, "below_conduction_edge_in_hse06_ev": 1.78, "above_valence_edge_in_r2scan_ev": 2.38, "notes_on_hse06": ["Here a carrier lies mainly on the film's atoms beyond the defect's first neighbours at charge 0, in a trap that the film has anyway or that the defect made."]}, {"charges": "+1/−1", "above_valence_edge_in_hse06_ev": 3.71, "below_conduction_edge_in_hse06_ev": 1.27, "above_valence_edge_in_r2scan_ev": 2.89}], "vertical_levels": [{"from_charge": "−1", "to_charge": "0", "above_valence_edge_in_hse06_ev": 0.4, "below_conduction_edge_in_hse06_ev": 4.57}], "states_in_hse06": [{"charge": "+1", "unpaired_electrons": 0, "carriers": "on or beside the defect", "lowest_of_the_charges_tried_at_fermi_levels": "below 3.71 eV", "formation_energy_in_hse06_ev": -3.02, "formation_energy_in_r2scan_ev": -2.19, "correction_included_in_hse06_ev": 0.1, "bonds_of_the_added_H": "O at 0.97 Å", "unpaired_electrons_tried_in_either_method": [0], "starts": {"HSE06": 1, "r²SCAN": 24}, "largest_force_ev_per_angstrom": 0.024, "relaxed_positions_of_atoms_that_moved_over_0.15_angstrom": {"O24": [4.61, 9.26, 6.14], "O28": [7.11, 5.15, 1.64], "O39": [7.3, 4.9, 9.85], "O58": [6.37, 7.22, 10.62], "O70": [7.62, 6.85, 8.23], "Zr94": [7.95, 6.21, 4.04], "Zr103": [7.03, 8.45, 7.05], "H109": [5.92, 8.07, 10.46]}}, {"charge": "0", "unpaired_electrons": 1, "carriers": "some trapped elsewhere in the film", "formation_energy_in_hse06_ev": 1.2, "formation_energy_in_r2scan_ev": 1.2, "bonds_of_the_added_H": "O at 0.97 Å", "atoms_with_most_spin": [{"atom": "Zr107", "spin": 0.4, "from_the_added_atom_angstrom": 3.2, "bonds": "O at 2.08, O at 2.10, O at 2.15, O at 2.23, O at 2.26, O at 2.35, O at 2.44 Å"}, {"atom": "Zr93", "spin": 0.26, "from_the_added_atom_angstrom": 4.2, "bonds": "O at 2.04, O at 2.05, O at 2.12, O at 2.13, O at 2.22, O at 2.34 Å"}], "other_minima": [{"uncorrected_energy_over_this_in_hse06_ev": 0.12, "unpaired_electrons": 1}], "unpaired_electrons_tried_in_either_method": [1], "starts": {"HSE06": 2, "r²SCAN": 25}, "largest_force_ev_per_angstrom": 0.027, "relaxed_positions_of_atoms_that_moved_over_0.15_angstrom": {"O1": [5.36, 8.09, 8.37], "O24": [4.66, 9.26, 6.1], "O36": [2.68, 8.93, 8.24], "O39": [7.34, 4.96, 9.86], "O58": [6.35, 7.26, 10.63], "O70": [7.58, 6.93, 8.23], "Zr103": [6.94, 8.5, 7.06], "Zr107": [4.46, 9.99, 8.33], "H109": [5.86, 8.08, 10.47]}}, {"charge": "−1", "unpaired_electrons": 0, "lowest_of_the_charges_tried_at_fermi_levels": "above 3.71 eV", "formation_energy_in_hse06_ev": 4.4, "formation_energy_in_r2scan_ev": 3.59, "correction_included_in_hse06_ev": 0.06, "bonds_of_the_added_H": "Zr at 1.84, Zr at 1.91 Å", "unpaired_electrons_tried_in_either_method": [0], "starts": {"HSE06": 1, "r²SCAN": 17}, "largest_force_ev_per_angstrom": 0.04, "relaxed_positions_of_atoms_that_moved_over_0.15_angstrom": {"O32": [8.03, -1.25, 10.54], "O41": [8.86, 8.01, 1.1], "H109": [5.9, 9.8, 9.87]}}]}